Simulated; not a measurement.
{"formula": "Tl5ICl8", "space_group": "I-4", "property": "electric field gradients and quadrupole couplings", "method": {"name": "r²SCAN+rVV10", "program": "dft", "known_error": "In our tests on 74 crystals, 83 quadrupole couplings of various elements lay typically 10% from the measured ones, and within 25% four times in five, though small ones can be far off."}, "notes": ["The gradients are for atoms at rest. Vzz is the tensor's principal value of largest size. A coupling is the size of eQVzz/h, for the isotope's tabulated quadrupole moment Q (Stone, IAEA, INDC(NDS)-0833, 2021). A site's number counts its element's sites in the structure's order.", "Spin–orbit coupling is left out, which can move the gradients at and beside Tl and I. In our tests it moved some heavy elements' by next to nothing, and Bi's in Bi₂Se₃ by over half.", "We haven't compared a gradient at Tl1 and Tl2 with measurement, so the known error doesn't cover it.", "The remaining notes are on the crystal's structure and ground state.", "The gap of a halide in r²SCAN+rVV10 is typically 25 to 35% too narrow, by our tests.", "With spin–orbit coupling a gap in r²SCAN+rVV10 is usually too narrow, so it needn't be nearer the real one than the gap without."], "values": {"sites": {"Tl1": {"Vzz_1e21_V_per_m2": 8.59, "asymmetry": 0.0}, "Tl2": {"Vzz_1e21_V_per_m2": -9.69, "asymmetry": 0.3}, "I": {"Vzz_1e21_V_per_m2": -177, "asymmetry": 0.0, "isotope": "127I", "quadrupole_coupling_size_MHz": 2937, "highest_NQR_line_MHz": 881}, "Cl1": {"Vzz_1e21_V_per_m2": 23.4, "asymmetry": 0.11, "Vzz_axis": "at right angles to c (towards a neighbouring I)", "isotope": "35Cl", "quadrupole_coupling_size_MHz": 46.2, "highest_NQR_line_MHz": 23.1}, "Cl2": {"Vzz_1e21_V_per_m2": 1.89, "asymmetry": 0.24, "Vzz_axis": "at 42° to its shortest bond (to Tl)", "isotope": "35Cl", "quadrupole_coupling_size_MHz": 3.73, "highest_NQR_line_MHz": 1.88}}}, "structure": {"cell": {"a": 9.084, "c": 10.107}, "sites": [["Tl", "2a", 0, 0, 0], ["Tl", "8g", 0.102, 0.2621, 0.6032], ["I", "2c", 0, 0.5, 0.25], ["Cl", "8g", 0.0604, 0.2283, 0.2551], ["Cl", "8g", 0.0741, 0.3108, 0.8973]], "relaxed_in": "r²SCAN+rVV10", "starting_structure": "a calculated one from the Alexandria database"}, "ground_state": {"method": "r²SCAN+rVV10", "program": "dft", "energy_above_hull_meV_per_atom": 77, "magnetic_order": "none"}, "notes_on_the_results": {"notes": ["By Löwdin's projections, Cl1's p orbital along the axis of Vzz holds 1.52 electrons, and the two across it 1.90 each on average; Cl2's p orbital along the axis of Vzz holds 1.79 electrons, and the two across it 1.83 each on average. These counts move charge from anions to cations, so they compare only between sites with like neighbours, and to about 0.03 electron. In our tests such counts followed large changes of a gradient, but not always those of about 10%."]}, "run_times": {"this_property": ["r²SCAN+rVV10 single point with electric field gradients (14 atoms, 96 k-points): 50 s on 4 vCPUs (Intel Xeon).", "r²SCAN+rVV10 single point (14 atoms, 96 k-points): 60 s on 4 vCPUs (Intel Xeon).", "Together these used 7.3 vCPU-minutes."]}}